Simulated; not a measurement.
{"property": "migration barrier of a dopant or an impurity", "host": "La2O3", "host_structure": "hexagonal", "guest": "Ga", "defect": "interstitial Ga", "charge": 1, "unpaired_electrons": 0, "choice_of_charge": "A rough first look in r²SCAN tried the charges +3 and +1. This one was taken as the lowest of those over part of the gap. It needn't be the stable one at a given Fermi level.", "definition": "The highest point of the lowest path that was found on which the guest can travel without end in at least one direction, counted from the defect's lowest form (a form is a relaxed local minimum), at a fixed charge and spin. As for diffusion in equilibrium, the path needn't pass through that form, though a guest that starts there has to get out of it first. The guest may take a host atom's site while that atom stays beside it (within 3.3 Å for the lowest form, unless the path has a lower one, and about 4.7 Å on the way, or 0.3 Å more in the larger cell). It leaves out the energy to form the defect, and any trapping at others.", "method": "Plane-wave PAW DFT in our DFT code, on the host's r²SCAN lattice, with the supercell fixed and all atoms free. Forms were relaxed from many starts and joined by climbing-image elastic bands, in r²SCAN at 420 eV, in 90 sites with one mean-value k-point. The search then went on from its low forms and hops in 240 sites with the Γ point. In all it took 97 relaxations and 104 bands in r²SCAN. r²SCAN's barrier is from single points on the deciding structures, at 520 eV with one mean-value k-point. HSE06's adds to each of those the change from r²SCAN to HSE06 in the 90-site cell, where both relaxed the forms and the bands. HSE06 had no search of its own. The barrier has no spin polarisation. Single points at 420 eV, with the searches' k-points, then tested the lowest form and the highest saddle against r²SCAN's triplet and, if that lay under 2.5 eV above, against a start with opposite spins. Warnings about magnetism can come from those. A charged cell has a uniform background, and no correction, which would nearly cancel in a barrier. There is no zero-point, thermal, spin–orbit or added dispersion term.", "known_errors": "Against measured barriers of interstitials, r²SCAN missed 13 in covalent semiconductors, mostly silicon, by 0.11 eV on average (at worst 0.75 too low); 5 of H, Li and He in TiO₂, SnO₂ and In₂O₃ by 0.42 eV on average (at worst 1.15 too low); and 10 loosely measured ones, most in nitrides, by 0.43 eV on average (at worst 1.15 too low). HSE06 did about as well. None was of a halogen or in HfO₂, ZrO₂ or Al₂O₃, and a measured barrier can include trapping or be along a harder direction. The search can miss a lower form or path. A second one, with other random starts and twice the effort, moved 3 of 97 barriers by over 0.1 eV. VASP, on the same structures, came within 0.02 eV of 18 r²SCAN barriers of closed-shell defects in hosts with a gap, on average, and 0.11 at worst.", "migration_barrier_eV": {"r2SCAN": 1.67, "HSE06": 1.55}, "r2SCAN_barrier_is_for_travel": "within the (0 0 1) plane", "directions": {"about": "These are r²SCAN's as relaxed, and those by extent count from form A. Directions and planes are in the conventional cell, and stand for their equivalents, which together may span more dimensions than one path does. All but the lowest had a lighter search, and so are upper bounds.", "r2SCAN_barriers_by_extent_of_travel_eV": {"within the (0 0 1) plane": 1.67, "in all three dimensions": 1.8}}, "path": {"about": "Structures and energies here are r²SCAN's as relaxed, before the final single points, and energies count from form A. A letter stands for all of a form's copies by symmetry, and a hop may be taken either way. Up to five of the lowest forms are listed, with those on the path. Other atoms than those named may lie well off their sites.", "forms": {"A": {"r2SCAN_energy_eV": 0.0, "is": "Ga between the sites. Nearest to the guest are 3 O at 1.98 to 2.00 Å."}, "B": {"r2SCAN_energy_eV": 1.16, "is": "Ga between the sites, with a displaced La atom 2.8 Å from it. Nearest to the guest are 2 O at 1.91 to 1.92 Å."}, "C": {"r2SCAN_energy_eV": 1.37, "is": "Ga between the sites, with a displaced La atom 2.8 Å from it. Nearest to the guest are 2 O at 1.90 to 1.95 Å."}, "D": {"r2SCAN_energy_eV": 1.38, "is": "Ga 0.7 Å from a site of O, with a displaced O atom 1.8 Å from it. Nearest to the guest are 1 O at 1.78 Å and 2 O at 2.12 to 2.15 Å."}, "E": {"r2SCAN_energy_eV": 1.46, "is": "Ga 0.8 Å from a site of O, with a displaced O atom 1.8 Å from it. Nearest to the guest are 1 O at 1.81 Å and 2 O at 2.09 Å."}}, "hops": [{"hop": 1, "between": ["A", "A"], "largest_moves": "Ga by 2.9 Å", "r2SCAN_energies_along_it_eV": [0.0, 0.09, 0.28, 0.75, 1.25, 1.67, 1.26, 0.61, 0.34, 0.21, 0.0], "is_the_highest": true}], "a_sequence_of_hops_that_repeats": [1], "at_the_highest_saddle": "Nearest to the guest are 2 O at 1.85 to 1.89 Å."}, "r2SCAN_as_relaxed_by_sites_in_the_supercell_eV": {"90": 1.76, "240": 1.67, "90, for the larger cell's form and saddle": 1.76}, "structures": {"about": "The cells are the host's r²SCAN ones. The atoms are those within 4.5 Å of the guest, in Å from it, as r²SCAN relaxed them. The saddle needn't lie beside the lowest form.", "space_group": "P-3m1 (164)", "conventional_cell_ang": [[3.936, 0.0, 0.0], [-1.968, 3.408, 0.0], [0.0, 0.0, 6.124]], "supercell_ang": [[15.743, 0.0, 0.0], [-7.872, 13.634, 0.0], [0.0, 0.0, 18.372]], "lowest_form": ["Ga 0.00 0.00 0.00", "O -1.32 -0.76 1.27", "O -1.41 1.10 -0.90", "O 0.24 -1.77 -0.90", "La 0.67 -2.08 1.85", "La -1.47 1.62 1.85", "La -1.66 -0.96 -2.17", "O 0.49 2.73 0.98", "O 2.61 -0.95 0.98", "La 0.58 2.59 -1.51", "La 2.54 -0.80 -1.50", "O 2.61 1.51 -0.90", "La 2.44 1.41 1.53", "O 0.64 0.37 -3.14", "O 0.72 0.41 3.23", "O -3.34 -1.93 -0.93", "La -3.34 -1.93 1.54", "O -3.32 2.59 0.90", "O 0.58 -4.18 0.90", "La -3.35 2.54 -1.51", "La 0.53 -4.17 -1.51"], "highest_saddle": ["Ga 0.00 0.00 0.00", "O 0.00 -0.03 1.85", "O 0.00 1.75 -0.71", "La 0.00 -0.68 -2.57", "O 1.93 -1.57 -1.35", "O -1.94 -1.57 -1.35", "La 0.00 2.35 1.75", "La -2.08 -1.65 1.40", "La 2.08 -1.65 1.40", "O 1.97 3.13 0.78", "O -1.97 3.13 0.78", "O 1.94 0.82 -3.31", "O -1.94 0.82 -3.31", "O 3.87 -0.42 0.63", "O -3.87 -0.42 0.63", "La 1.93 2.99 -1.70", "La -1.93 2.99 -1.70", "O -2.35 0.98 3.02", "O 2.35 0.98 3.02", "O 0.00 -2.86 2.81", "La 0.00 -0.33 4.29", "La 3.89 -0.37 -1.81", "La -3.89 -0.37 -1.81", "O 1.98 -3.80 0.62", "O -1.98 -3.80 0.62", "O 0.00 -2.87 -3.37", "O 3.90 1.89 -1.11", "O -3.90 1.89 -1.11"]}, "warnings_in_any_run_including_those_set_aside": {"cutoff_below_recommended": "The cutoff of 420 eV is below the recommended 500 eV.", "neb_end_point": "The first end point is at least 0.014 eV higher than another geometry on the same side of the energy maximum, so the barrier from this end point is underestimated.", "barrier_in_doubt": "The path is highest at an end point, so it has no barrier, to the accuracy of force_tolerance.", "lost_moment": "An atom or the cell lost its initial magnetic moment."}, "run_times": ["a first look at one charge, with several r²SCAN relaxations side by side, in our DFT code (91 atoms): 280 s on 16 vCPUs (AMD EPYC).", "a stretch of the search, which is many r²SCAN relaxations and elastic bands, in our DFT code, 6 runs (91 to 241 atoms): 2,198 to 6,842 s each on 16 vCPUs (AMD EPYC).", "r²SCAN single point, in our DFT code, 2 runs (91 atoms): 27 to 35 s each on 16 vCPUs (AMD EPYC).", "r²SCAN single point, at the higher cutoff and on the finer mesh, in our DFT code, 6 runs (241 atoms): 127 to 189 s each on 16 vCPUs (AMD EPYC).", "relaxations in r²SCAN and then in HSE06, in our DFT code (91 atoms): 154 s on 16 vCPUs (AMD EPYC).", "elastic bands in r²SCAN and then in HSE06, with their ends' relaxations, in our DFT code, 5 runs (91 atoms): 665 to 1,110 s each on 16 vCPUs (AMD EPYC, Intel Xeon).", "HSE06 single point, in our DFT code (91 atoms): 103 s on 16 vCPUs (AMD EPYC).", "r²SCAN single points that test a closed shell against spin-polarised states, in our DFT code (241 atoms): 501 s on 16 vCPUs (AMD EPYC).", "r²SCAN and HSE06 single points that test a closed shell against spin-polarised states, in our DFT code, 2 runs (91 atoms): 573 to 596 s each on 16 vCPUs (AMD EPYC)."]}